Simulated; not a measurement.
{"formula": "MoOF3", "space_group": "Cm", "property": "electronic permittivity and Born charges", "method": {"name": "HSE06 perturbation theory, with the ions held, on the structure from r²SCAN+U+rVV10 (U = 2.7 eV on Mo), in its magnetic order and averaged over that order's domains", "program": "dft", "known_error": "In our tests of HSE06 on 15 magnetic insulators, beside four in which it gave no value or didn't finish, the electronic permittivity was typically 6% from the measured one, and no crystal's mean error was much over 10%, except in two compounds of Eu, whose values were 20 and 51% too high, but no tested crystal was made of layers or chains or had a moment on a 4d or 5d metal."}, "notes": ["The indices and the reflectance, at normal incidence, hold well below the gap and above the vibrations, and the polarisability is by Clausius and Mossotti's relation. A single permittivity is a mean over directions, and the single index and the reflectance follow from the mean electronic permittivity. The principal indices are listed lowest first, and the birefringence is their spread.", "Tensors have x along a and y in the plane of a and b, and a Born tensor is that of the atom at its site's listed position, with a row for each direction of the field. An element's sites are numbered in the structure's order.", "The structure's stability wasn't tested in HSE06.", "The remaining notes are on the crystal's structure and ground state.", "r²SCAN+U+rVV10 can choose the wrong magnetic order, or give one to a crystal that really has none.", "With a U, an order of the d orbitals can distort a crystal far more than it really does."], "caution": "Some of these results are doubtful; see the notes after them.", "values": {"electronic_permittivity": 4.31, "refractive_index": 2.08, "principal_refractive_indices": [1.698, 1.972, 2.482], "birefringence": 0.784, "reflectance_below_the_gap": 0.122, "electronic_polarisability_Å3_per_formula_unit": 7.76, "electronic_permittivity_tensor": [[4.02, 0, 0.53], [0, 2.88, 0], [0.53, 0, 6.03]], "born_charges_e": [{"site": "Mo1", "mean": 5.91, "tensor": [[5.73, 0, -0.32], [0, 5.03, 0], [-0.33, 0, 6.95]]}, {"site": "Mo2", "mean": 4.74, "tensor": [[4.29, 0, -0.96], [0, 5.04, 0], [-1.69, 0, 4.89]]}, {"site": "O1", "mean": -1.01, "tensor": [[-0.7, 0, -0.2], [0, -0.55, 0], [-0.8, 0, -1.78]]}, {"site": "O2", "mean": -2.06, "tensor": [[-1.51, 0, 1.12], [0, -0.62, 0], [2.95, 0, -4.03]]}, {"site": "F1", "mean": -1.61, "tensor": [[-2.51, 0, 1.92], [0, -0.55, 0], [1.43, 0, -1.76]]}, {"site": "F2", "mean": -1.84, "tensor": [[-2.71, 0, -2.0], [0, -0.52, 0], [-1.86, 0, -2.29]]}, {"site": "F3", "mean": -0.99, "tensor": [[-0.76, -0.86, 0.08], [-0.38, -1.87, 0.04], [-0.08, -0.32, -0.34]]}, {"site": "F4", "mean": -1.07, "tensor": [[-0.53, -0.44, 0.14], [-0.04, -2.05, -0.04], [0.24, -0.4, -0.64]]}]}, "structure": {"cell": {"a": 5.554, "b": 8.031, "c": 5.56, "beta": 90.1}, "sites": [["Mo", "2a", 0, 0, 0], ["Mo", "2a", 0.4527, 0, 0.501], ["O", "2a", 0.1994, 0, 0.2407], ["O", "2a", 0.2005, 0, 0.7599], ["F", "2a", 0.7046, 0, 0.2515], ["F", "2a", 0.7093, 0, 0.7652], ["F", "4b", 0.4223, 0.2769, 0.0099], ["F", "4b", 0.4543, 0.2342, 0.5099]], "relaxed_in": "r²SCAN+U+rVV10 (U = 2.7 eV on Mo)", "starting_structure": "a calculated one from the Alexandria database"}, "ground_state": {"method": "r²SCAN+U+rVV10", "program": "dft", "energy_above_hull_meV_per_atom": 2, "magnetic_order": "antiferromagnetic"}, "notes_on_the_results": {"notes": ["Light that passes straight through the layers has indices of 1.972 and 2.482, which differ by 0.510.", "Where the gap without exact exchange is narrow or closed, as it is here, HSE06's electronic permittivity can be far off.", "The remaining notes are on the crystal's structure and ground state.", "The crystal's relaxation began in space group Cmcm with 10 atoms in the primitive cell, and didn't keep that symmetry.", "The gap in r²SCAN+U+rVV10 may be too narrow, but a U on Mo or W can also open a gap in a crystal that is really a metal."]}, "run_times": {"this_property": ["HSE06 single point (20 atoms, 40 k-points, spin-polarised): 9.6 min on 16 vCPUs (AMD EPYC).", "HSE06 DFPT permittivity and Born charges with their ground state (20 atoms, 40 k-points, further k-points of its own for the field's response, spin-polarised): 10 min on 32 vCPUs (AMD EPYC).", "Together these used 8.0 vCPU-hours."]}}